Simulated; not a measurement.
{"material": "TiN(001) on MgTiO₃(0001) (ilmenite structure)", "family": "metal films on oxides and halides", "design": {"metal": "TiN(001)", "substrate": "MgTiO3(0001)"}, "interface": "TiN(001) on MgTiO₃(0001) (ilmenite structure)", "metal_structure": "rock salt", "model": "A clean film on a clean face, at 0 K. It is strained to a common cell with at least six of its atoms to a layer, and never to a smaller one or a multiple of that, even where the two lattices match, so it usually meets the face at many different sites. The work of adhesion is the work to part them, or twice the metal's surface energy if that is less. The contact angle follows from it by the Young–Dupré equation.", "method": "r²SCAN+rVV10 with PAW at 450 eV, in the DFT code. The learned potential PET-MAD searched for the face's reconstruction and the film's placing, and DFT relaxed the lowest that it found, with the ceramic's lower half held and the film's outer layers rigid. There is no dipole correction. Each material's crystal and surface energy, and an insulator's band edges, were calculated once beforehand, and aren't among this design's timed runs.", "check_against_measurements": {"summary": "The work of adhesion was compared with published wetting, mostly read at second hand (Harding 1970, Ogino 1973, Li 1992, Gladkikh 2015, and others). Nearly all is of liquid drops, whose works were divided by 0.78, the median ratio of the liquids' measured tensions to the calculated surface energies. On 46 pairs, changes were 0.73 J/m² off, against 0.84 for predicting none, but changes of substrate alone were no better than predicting none, and Fe, Co and Ni on silica came out about 1 J/m² too low. So the least change is supported only for a change of metal. A single contact angle, fitted to all pairs, does better, at 0.60. Pairs that reacted in the laboratory were left out, though some are allowed here, such as Ti on MgO. The angle was not scored, and the height and the barrier are unchecked. Three pairs that were found later, on Y₂O₃ and BaTiO₃, were missed by 0.4 to 0.6 J/m², and leave those figures nearly as they are. Only 16 of the listed crystals were compared, so the rest are unchecked, as are films of Sb, Bi and compounds.", "properties": {"work of adhesion": {"bar": "missed, with an error in a change of 0.73 J/m² where at most 0.45 was allowed, and 73% of signs right where 80% were needed", "least_change_taken_as_resolved": "0.8 J/m²"}}, "failed": {"a work of adhesion's change between two substrates": "an error in a change of 0.68 J/m², against a bar of 0.45 and 0.60 for predicting no change"}}, "warnings": ["A barrier below about 1 eV may be no barrier at all, since r²SCAN's Fermi level stops near its own conduction edge, which lies up to 0.8 eV below HSE06's.", "There is no Hubbard U, and no spin unless the metal is a magnet, so electrons that pass to the oxide's cations are poorly described.", "The film is perfectly ordered, and none of its elements is let gather at a face. Its contact angle is only formal."], "work_of_adhesion_J_per_m2": 0.91, "work_to_part_J_per_m2": 0.91, "work_to_part_before_sides_relax_J_per_m2": 1.2, "work_to_part_by_PET_MAD_J_per_m2": 0.59, "given_back_as_sides_relax_J_per_m2": {"film": 0.13, "ceramic": 0.16}, "contact_angle_degrees": 119, "metal_surface_energy_J_per_m2": 1.78, "ceramic_surface_energy_mean_of_both_faces_J_per_m2": 1.4, "first_layer_above_highest_ceramic_atom_angstrom": 2.18, "first_layer_to_nearest_ceramic_atom": {"N–Mg": {"least_angstrom": 2.06, "mean_angstrom": 3.29, "film_atoms": 12, "film_atoms_near_the_least": 3, "near_means_within_angstrom": 0.35}, "N–O": {"least_angstrom": 2.78, "mean_angstrom": 2.93, "film_atoms": 12, "film_atoms_near_the_least": 12, "near_means_within_angstrom": 0.35}, "N–Ti": {"least_angstrom": 3.58, "mean_angstrom": 3.91, "film_atoms": 12, "film_atoms_near_the_least": 7, "near_means_within_angstrom": 0.35}, "Ti–Mg": {"least_angstrom": 2.78, "mean_angstrom": 3.15, "film_atoms": 12, "film_atoms_near_the_least": 4, "near_means_within_angstrom": 0.35}, "Ti–O": {"least_angstrom": 2.48, "mean_angstrom": 2.87, "film_atoms": 12, "film_atoms_near_the_least": 7, "near_means_within_angstrom": 0.35}, "Ti–Ti": {"least_angstrom": 3.64, "mean_angstrom": 3.96, "film_atoms": 12, "film_atoms_near_the_least": 7, "near_means_within_angstrom": 0.35}}, "in_the_top_angstrom_of_a_cell_of_the_bare_face": "1 Mg and 3 O", "area_angstrom2": 110.1, "film_principal_strains": [0.0337, -0.0053], "angle_as_laid_between_film_shortest_in_plane_bond_and_face_shortest_repeat_degrees": 0.0, "k_mesh": [3, 2, 1], "electron_barrier_with_HSE06_edges_eV": 0.75, "ceramic_HSE06_gap_on_its_mesh_eV": 5.34, "barrier_range_over_the_middle_atoms_eV": 0.52, "barrier_definition": "The bulk's HSE06 conduction edge, lined up on the electrostatic potential at the slab's middle atoms, less the slab's r²SCAN+rVV10 Fermi level. The range is the span of those atoms' line-ups. That span is between single sites of a thin, relaxed slab, and isn't the mean's error. In 173 test designs the innermost atoms alone moved the mean by at most about 0.25 eV.", "bulk_HSE06_and_r2SCAN_edges_seconds_on_16_CPUs": 20, "crystals": ["MgTiO₃ is indexed in R-3, with a = 5.043 Å, c = 13.833 Å, as DFT relaxed it. It started from the Crystallography Open Database's entry 9003758, which PET-MAD relaxed first."], "structure_relaxed_by_PET_MAD": {"cell_angstrom": [[7.565, 4.368, 0.0], [-10.087, 8.735, 0.0], [0.0, 0.0, 27.199]], "elements": ["Mg", "Mg", "Mg", "Mg", "Mg", "O", "O", "O", "O", "O", "O", "O", "O", "O", "O", "O", "O", "O", "O", "O", "Ti", "Ti", "Ti", "Ti", "Ti", "Ti", "Ti", "Ti", "Ti", "Ti", "O", "O", "O", "O", "O", "O", "O", "O", "O", "O", "O", "O", "O", "O", "O", "Mg", "Mg", "Mg", "Mg", "Mg", "Mg", "Mg", "Mg", "Mg", "Mg", "O", "O", "O", "O", "O", "O", "O", "O", "O", "O", "O", "O", "O", "O", "O", "Ti", "Ti", "Ti", "Ti", "Ti", "Ti", "Ti", "Ti", "Ti", "Ti", "O", "O", "O", "O", "O", "O", "O", "O", "O", "O", "O", "O", "O", "O", "O", "Mg", "Mg", "Mg", "Mg", "Mg", "Ti", "Ti", "Ti", "Ti", "Ti", "Ti", "Ti", "Ti", "Ti", "Ti", "Ti", "Ti", "N", "N", "N", "N", "N", "N", "N", "N", "N", "N", "N", "N", "Ti", "Ti", "Ti", "Ti", "Ti", "Ti", "Ti", "Ti", "Ti", "Ti", "Ti", "Ti", "N", "N", "N", "N", "N", "N", "N", "N", "N", "N", "N", "N", "Ti", "Ti", "Ti", "Ti", "Ti", "Ti", "Ti", "Ti", "Ti", "Ti", "Ti", "Ti", "N", "N", "N", "N", "N", "N", "N", "N", "N", "N", "N", "N", "Ti", "Ti", "Ti", "Ti", "Ti", "Ti", "Ti", "Ti", "Ti", "Ti", "Ti", "Ti", "N", "N", "N", "N", "N", "N", "N", "N", "N", "N", "N", "N"], "positions_angstrom": [[-2.524, 10.188, 5.5], [-0.003, 5.821, 5.5], [-5.046, 5.821, 5.5], [-7.568, 10.188, 5.5], [5.041, 5.821, 5.5], [-1.552, 11.778, 5.79], [0.969, 7.41, 5.79], [-4.074, 7.41, 5.79], [3.491, 3.042, 5.79], [-1.552, 3.042, 5.79], [0.657, 10.236, 5.789], [3.179, 5.868, 5.789], [-1.865, 5.868, 5.789], [-4.386, 10.236, 5.789], [0.657, 1.501, 5.789], [-6.676, 8.552, 5.789], [-4.155, 4.185, 5.789], [-1.633, 8.552, 5.789], [5.932, 4.185, 5.789], [0.888, 4.185, 5.789], [-5.045, 8.733, 6.62], [-2.524, 4.366, 6.62], [-0.002, 8.733, 6.62], [-2.524, 13.101, 6.62], [2.52, 4.366, 6.62], [-7.566, 7.278, 7.114], [2.52, 7.278, 7.114], [-2.523, 7.278, 7.114], [-5.045, 11.646, 7.114], [-0.002, 2.91, 7.114], [-8.52, 8.661, 7.987], [1.566, 8.661, 7.987], [-3.477, 8.661, 7.987], [4.088, 4.294, 7.987], [-0.956, 4.294, 7.987], [-0.721, 10.128, 7.987], [1.8, 5.76, 7.987], [-3.243, 5.76, 7.987], [-5.765, 10.128, 7.987], [-0.721, 1.392, 7.987], [-5.892, 7.413, 7.987], [-3.37, 3.046, 7.987], [-0.848, 7.413, 7.987], [-3.37, 11.781, 7.987], [1.673, 3.046, 7.987], [-2.522, 10.191, 8.915], [-0.0, 5.824, 8.915], [-5.043, 5.824, 8.915], [2.522, 1.456, 8.915], [5.043, 5.824, 8.915], [-5.046, 8.74, 9.326], [-2.514, 4.36, 9.358], [-0.008, 8.748, 9.47], [0.008, 0.011, 9.486], [2.524, 4.377, 9.459], [-4.134, 10.174, 10.496], [-1.615, 5.81, 10.496], [-6.634, 5.901, 10.47], [0.967, 1.526, 10.481], [3.473, 5.921, 10.426], [-1.792, 8.839, 10.451], [0.716, 4.44, 10.441], [-4.216, 4.424, 10.503], [-6.743, 8.766, 10.54], [5.781, 4.474, 10.442], [-1.682, 11.55, 10.559], [0.84, 7.135, 10.403], [-4.259, 7.25, 10.483], [3.373, 2.753, 10.358], [-1.712, 2.898, 10.63], [-7.529, 7.262, 11.409], [2.511, 7.24, 11.3], [-2.524, 7.317, 11.337], [-5.102, 11.678, 11.29], [0.09, 2.958, 11.379], [-2.543, 10.196, 11.837], [-0.038, 5.876, 11.784], [-5.022, 5.806, 11.817], [-7.563, 10.256, 11.815], [5.117, 5.763, 11.87], [-5.969, 7.154, 12.639], [4.08, 7.053, 12.711], [-0.989, 7.23, 12.596], [-3.572, 11.46, 12.702], [1.623, 2.927, 12.588], [-8.094, 8.793, 12.811], [1.832, 8.732, 12.641], [-3.224, 8.656, 12.598], [4.256, 4.294, 12.54], [-0.601, 4.345, 12.694], [-0.966, 10.457, 12.858], [1.556, 6.166, 12.649], [-3.358, 5.935, 12.579], [-5.914, 10.402, 12.544], [-0.839, 1.468, 12.793], [-5.066, 8.752, 11.974], [-2.488, 4.278, 12.085], [-0.01, 8.784, 13.158], [-2.39, 12.899, 13.121], [2.452, 4.588, 13.15], [0.624, 16.359, 15.558], [-0.216, 13.506, 15.41], [-2.414, 17.136, 15.451], [-3.228, 14.312, 15.465], [3.501, 15.674, 15.425], [-4.51, 20.747, 15.475], [-5.299, 17.899, 15.527], [1.476, 19.397, 15.458], [-7.391, 21.514, 15.515], [-8.177, 18.631, 15.492], [-1.467, 20.028, 15.466], [-3.611, 23.716, 15.387], [1.647, 14.59, 15.376], [-9.273, 20.428, 15.394], [-1.301, 15.327, 15.386], [-2.158, 12.445, 15.251], [-5.512, 22.606, 15.379], [-3.411, 18.965, 15.392], [-4.253, 16.088, 15.38], [2.485, 17.522, 15.382], [-6.349, 19.706, 15.395], [-7.164, 16.8, 15.407], [-0.422, 18.193, 15.257], [-2.542, 21.863, 15.267], [2.5, 17.523, 17.482], [1.641, 14.59, 17.508], [-0.453, 18.24, 17.464], [-1.316, 15.311, 17.483], [-2.138, 12.419, 17.437], [-2.562, 21.886, 17.448], [-3.37, 18.986, 17.495], [-4.239, 16.053, 17.508], [-5.468, 22.64, 17.48], [-6.348, 19.702, 17.521], [-7.209, 16.768, 17.504], [-9.331, 20.412, 17.488], [0.596, 16.415, 17.499], [-0.253, 13.504, 17.448], [-2.346, 17.149, 17.454], [-3.19, 14.237, 17.468], [3.539, 15.696, 17.446], [-4.448, 20.792, 17.457], [-5.289, 17.881, 17.488], [1.436, 19.335, 17.464], [-7.392, 21.517, 17.479], [-8.237, 18.605, 17.473], [-1.504, 20.058, 17.458], [-3.611, 23.701, 17.435], [0.594, 16.423, 19.586], [-0.246, 13.511, 19.586], [-2.348, 17.151, 19.586], [-3.188, 14.239, 19.586], [3.536, 15.695, 19.586], [-4.449, 20.791, 19.586], [-5.29, 17.879, 19.586], [1.435, 19.335, 19.586], [-7.391, 21.519, 19.586], [-8.232, 18.607, 19.586], [-1.507, 20.063, 19.586], [-3.609, 23.702, 19.586], [1.645, 14.603, 19.586], [-9.282, 20.427, 19.586], [-1.297, 15.331, 19.586], [-2.138, 12.42, 19.586], [-5.5, 22.611, 19.586], [-3.399, 18.971, 19.586], [-4.239, 16.059, 19.586], [2.485, 17.515, 19.586], [-6.34, 19.699, 19.586], [-7.181, 16.787, 19.586], [-0.457, 18.243, 19.586], [-2.558, 21.883, 19.586], [2.485, 17.515, 21.699], [1.645, 14.603, 21.699], [-0.457, 18.243, 21.699], [-1.297, 15.331, 21.699], [-2.138, 12.419, 21.699], [-2.558, 21.883, 21.699], [-3.399, 18.971, 21.699], [-4.239, 16.059, 21.699], [-5.5, 22.611, 21.699], [-6.34, 19.699, 21.699], [-7.181, 16.787, 21.699], [-9.282, 20.427, 21.699], [0.594, 16.423, 21.699], [-0.246, 13.511, 21.699], [-2.348, 17.151, 21.699], [-3.188, 14.239, 21.699], [3.536, 15.695, 21.699], [-4.449, 20.791, 21.699], [-5.29, 17.879, 21.699], [1.435, 19.335, 21.699], [-7.391, 21.519, 21.699], [-8.232, 18.607, 21.699], [-1.507, 20.063, 21.699], [-3.609, 23.702, 21.699]]}, "structure_relaxed_by_DFT": {"cell_angstrom": [[7.565, 4.368, 0.0], [-10.087, 8.735, 0.0], [0.0, 0.0, 27.199]], "elements": ["Mg", "Mg", "Mg", "Mg", "Mg", "O", "O", "O", "O", "O", "O", "O", "O", "O", "O", "O", "O", "O", "O", "O", "Ti", "Ti", "Ti", "Ti", "Ti", "Ti", "Ti", "Ti", "Ti", "Ti", "O", "O", "O", "O", "O", "O", "O", "O", "O", "O", "O", "O", "O", "O", "O", "Mg", "Mg", "Mg", "Mg", "Mg", "Mg", "Mg", "Mg", "Mg", "Mg", "O", "O", "O", "O", "O", "O", "O", "O", "O", "O", "O", "O", "O", "O", "O", "Ti", "Ti", "Ti", "Ti", "Ti", "Ti", "Ti", "Ti", "Ti", "Ti", "O", "O", "O", "O", "O", "O", "O", "O", "O", "O", "O", "O", "O", "O", "O", "Mg", "Mg", "Mg", "Mg", "Mg", "Ti", "Ti", "Ti", "Ti", "Ti", "Ti", "Ti", "Ti", "Ti", "Ti", "Ti", "Ti", "N", "N", "N", "N", "N", "N", "N", "N", "N", "N", "N", "N", "Ti", "Ti", "Ti", "Ti", "Ti", "Ti", "Ti", "Ti", "Ti", "Ti", "Ti", "Ti", "N", "N", "N", "N", "N", "N", "N", "N", "N", "N", "N", "N", "Ti", "Ti", "Ti", "Ti", "Ti", "Ti", "Ti", "Ti", "Ti", "Ti", "Ti", "Ti", "N", "N", "N", "N", "N", "N", "N", "N", "N", "N", "N", "N", "Ti", "Ti", "Ti", "Ti", "Ti", "Ti", "Ti", "Ti", "Ti", "Ti", "Ti", "Ti", "N", "N", "N", "N", "N", "N", "N", "N", "N", "N", "N", "N"], "positions_angstrom": [[-2.524, 10.188, 5.5], [-0.003, 5.821, 5.5], [-5.046, 5.821, 5.5], [-7.568, 10.188, 5.5], [5.041, 5.821, 5.5], [-1.552, 11.778, 5.79], [0.969, 7.41, 5.79], [-4.074, 7.41, 5.79], [3.491, 3.042, 5.79], [-1.552, 3.042, 5.79], [0.657, 10.236, 5.789], [3.179, 5.868, 5.789], [-1.865, 5.868, 5.789], [-4.386, 10.236, 5.789], [0.657, 1.501, 5.789], [-6.676, 8.552, 5.789], [-4.155, 4.185, 5.789], [-1.633, 8.552, 5.789], [5.932, 4.185, 5.789], [0.888, 4.185, 5.789], [-5.045, 8.733, 6.62], [-2.524, 4.366, 6.62], [-0.002, 8.733, 6.62], [-2.524, 13.101, 6.62], [2.52, 4.366, 6.62], [-7.566, 7.278, 7.114], [2.52, 7.278, 7.114], [-2.523, 7.278, 7.114], [-5.045, 11.646, 7.114], [-0.002, 2.91, 7.114], [-8.52, 8.661, 7.987], [1.566, 8.661, 7.987], [-3.477, 8.661, 7.987], [4.088, 4.294, 7.987], [-0.956, 4.294, 7.987], [-0.721, 10.128, 7.987], [1.8, 5.76, 7.987], [-3.243, 5.76, 7.987], [-5.765, 10.128, 7.987], [-0.721, 1.392, 7.987], [-5.892, 7.413, 7.987], [-3.37, 3.046, 7.987], [-0.848, 7.413, 7.987], [-3.37, 11.781, 7.987], [1.673, 3.046, 7.987], [-2.522, 10.191, 8.915], [0.0, 5.824, 8.915], [-5.043, 5.824, 8.915], [2.522, 1.456, 8.915], [5.043, 5.824, 8.915], [-5.047, 8.739, 9.331], [-2.511, 4.358, 9.37], [-0.003, 8.743, 9.487], [0.011, 0.007, 9.507], [2.522, 4.379, 9.481], [-4.134, 10.181, 10.469], [-1.608, 5.816, 10.472], [-6.626, 5.898, 10.445], [0.976, 1.528, 10.45], [3.465, 5.926, 10.407], [-1.793, 8.831, 10.422], [0.71, 4.443, 10.421], [-4.22, 4.427, 10.48], [-6.746, 8.77, 10.51], [5.776, 4.481, 10.417], [-1.688, 11.54, 10.521], [0.842, 7.128, 10.382], [-4.254, 7.246, 10.461], [3.38, 2.754, 10.326], [-1.713, 2.898, 10.613], [-7.534, 7.248, 11.395], [2.51, 7.245, 11.296], [-2.517, 7.325, 11.328], [-5.11, 11.685, 11.277], [0.101, 2.952, 11.377], [-2.549, 10.204, 11.827], [-0.042, 5.876, 11.783], [-5.01, 5.811, 11.821], [-7.561, 10.246, 11.803], [5.131, 5.764, 11.873], [-5.961, 7.168, 12.612], [4.078, 7.056, 12.696], [-0.999, 7.238, 12.581], [-3.576, 11.469, 12.682], [1.639, 2.941, 12.554], [-8.094, 8.779, 12.778], [1.823, 8.734, 12.609], [-3.234, 8.657, 12.575], [4.247, 4.294, 12.508], [-0.599, 4.339, 12.688], [-0.953, 10.462, 12.817], [1.544, 6.194, 12.653], [-3.341, 5.92, 12.567], [-5.905, 10.394, 12.52], [-0.808, 1.469, 12.755], [-5.066, 8.754, 11.945], [-2.479, 4.266, 12.083], [-0.011, 8.787, 13.145], [-2.378, 12.887, 13.123], [2.446, 4.614, 13.146], [0.623, 16.343, 15.461], [-0.191, 13.512, 15.314], [-2.446, 17.119, 15.343], [-3.222, 14.311, 15.371], [3.489, 15.653, 15.319], [-4.537, 20.722, 15.361], [-5.298, 17.889, 15.424], [1.517, 19.416, 15.361], [-7.398, 21.509, 15.411], [-8.139, 18.641, 15.395], [-1.446, 20.001, 15.352], [-3.6, 23.717, 15.291], [1.654, 14.578, 15.297], [-9.277, 20.413, 15.326], [-1.298, 15.32, 15.317], [-2.159, 12.442, 15.187], [-5.497, 22.604, 15.307], [-3.4, 18.964, 15.314], [-4.255, 16.091, 15.289], [2.492, 17.519, 15.312], [-6.347, 19.7, 15.313], [-7.168, 16.792, 15.332], [-0.413, 18.179, 15.194], [-2.537, 21.857, 15.2], [2.511, 17.52, 17.397], [1.658, 14.58, 17.412], [-0.45, 18.232, 17.352], [-1.313, 15.307, 17.403], [-2.138, 12.414, 17.327], [-2.562, 21.872, 17.326], [-3.345, 18.99, 17.406], [-4.233, 16.06, 17.41], [-5.445, 22.645, 17.39], [-6.334, 19.707, 17.424], [-7.218, 16.751, 17.418], [-9.341, 20.398, 17.405], [0.601, 16.408, 17.401], [-0.248, 13.501, 17.354], [-2.344, 17.144, 17.36], [-3.187, 14.237, 17.381], [3.541, 15.691, 17.35], [-4.447, 20.787, 17.361], [-5.289, 17.883, 17.39], [1.443, 19.331, 17.37], [-7.387, 21.51, 17.381], [-8.229, 18.603, 17.377], [-1.501, 20.055, 17.364], [-3.606, 23.698, 17.348], [0.598, 16.418, 19.49], [-0.243, 13.506, 19.49], [-2.344, 17.146, 19.49], [-3.185, 14.234, 19.49], [3.54, 15.69, 19.49], [-4.445, 20.786, 19.49], [-5.286, 17.874, 19.49], [1.438, 19.33, 19.49], [-7.387, 21.514, 19.49], [-8.228, 18.602, 19.49], [-1.504, 20.058, 19.49], [-3.605, 23.698, 19.49], [1.648, 14.598, 19.49], [-9.279, 20.422, 19.49], [-1.293, 15.326, 19.49], [-2.134, 12.415, 19.49], [-5.496, 22.606, 19.49], [-3.395, 18.966, 19.49], [-4.235, 16.054, 19.49], [2.489, 17.51, 19.49], [-6.337, 19.694, 19.49], [-7.177, 16.782, 19.49], [-0.453, 18.238, 19.49], [-2.554, 21.878, 19.49], [2.489, 17.51, 21.603], [1.648, 14.598, 21.603], [-0.453, 18.238, 21.603], [-1.293, 15.326, 21.603], [-2.134, 12.414, 21.603], [-2.554, 21.878, 21.603], [-3.395, 18.966, 21.603], [-4.235, 16.054, 21.603], [-5.496, 22.606, 21.603], [-6.337, 19.694, 21.603], [-7.177, 16.782, 21.603], [-9.279, 20.422, 21.603], [0.598, 16.418, 21.603], [-0.243, 13.506, 21.603], [-2.344, 17.146, 21.603], [-3.185, 14.234, 21.603], [3.54, 15.69, 21.603], [-4.445, 20.786, 21.603], [-5.286, 17.874, 21.603], [1.438, 19.33, 21.603], [-7.387, 21.514, 21.603], [-8.228, 18.602, 21.603], [-1.504, 20.058, 21.603], [-3.605, 23.698, 21.603]]}, "notes_on_the_results": {"warnings": ["The ceramic's top, from which the height is taken, is at its highest Mg, and 0.25 Å above the bare face's. Of the atoms in its outer 1 Å, 3 of 5 Mg have risen by 0.22 to 0.25 Å, 3 of 15 O have risen by 0.14 to 0.21 Å, 2 of 5 Mg have sunk by 0.82 to 0.95 Å and 1 of 15 O has sunk by 0.10 Å. The rest have kept their heights within 0.1 Å."]}, "run_times": ["search of a film's placings with PET-MAD (196 atoms): 358 s on 16 vCPUs (AMD EPYC).", "r²SCAN+rVV10 relaxation of a slab, 5 runs (96 to 196 atoms): 47 to 367 s each on 16 vCPUs (AMD EPYC, Intel Xeon).", "r²SCAN+rVV10 levels of a slab (196 atoms): 103 s on 16 vCPUs (AMD EPYC)."]}